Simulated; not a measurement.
{"material": "amorphous ZrSiO₄", "defect": "W in place of Zr", "method": "These results are calculated by density functional theory, in the hybrid HSE06 unless a key names another functional. The film is modelled by 6 periodic cells, with no surface, which were chosen from 8 for a low energy, a wide gap and few dangling bonds. First the learned potential PET-MAD-S 1.6 quenched them from the melt at about 70 K/ps, with springs to keep hot anions from pairing. r²SCAN then aged each by keeping whichever of over 100 local disturbances lowered it, and r²SCAN+rVV10 relaxed it to zero stress. Plain r²SCAN then relaxed its atoms once more. Each site is a random Zr atom of a cell. The film only relaxes about the defect, and isn't melted or annealed with it, so an impurity that was there during growth may be bonded otherwise. Our plane-wave PAW DFT code relaxed each charge at fixed volume and spin, first in r²SCAN (500 eV) from distorted starts and from the neighbouring charges' structures, and then in HSE06 (450 eV) from the best of those, at Γ. Spin–orbit coupling and zero-point motion are left out. Charged cells have Kumagai and Oba's correction, and vertical levels that of Gake et al., both in our own code, with the film's dielectric constants from perturbation theory in r²SCAN, at Γ in one to three of its cells.", "known_error": "In our tests, mostly on vacancies, H and main-group guests in oxides and nitrides, a site's thermodynamic level in HSE06 moved by 0.05 eV in VASP at the same structures (root mean square), by 0.2 in a cell four times as large, and by 0.2 with 60% more starts, which moved a mean of six sites by 0.1. Most hardly moved, and a few by 1 eV or more. Those starts moved HSE06's vertical levels by 0.4 eV, and formation energies in both HSE06 and r²SCAN by 0.2, apart from two sites in Si₃N₄. Where we compared them, HSE06's gaps of such cells lay from about 1.5 eV under measured ones (SiO₂ and AlN) to about 1 over (Nb₂O₅), so whether a level near an edge is in a real film's gap isn't settled.", "check_against_measurements": "In HSE06, eleven vertical levels in amorphous oxides were 0.9 eV from measured absorption, photoemission and detrapping energies (root mean square), which misses our bar of 0.6, though an absorption also has the attraction that these leave out. The error in a change was 1.2 eV, against 2.1 for predicting none. HSE06's thermodynamic levels in two silicate glasses failed against redox potentials in melts: under 80% of pairs were in order, and changes were worse than predicting none. A melt compensates each charge and these cells don't, and the errors follow the defect's charge, by about 1 eV for each unit.", "definitions": "A level is the Fermi level at which two relaxed charges are equal in energy, whatever barrier lies between them. A vertical level keeps the atoms of its first charge, and has no attraction between electron and hole. Each method's edges are its own highest filled and lowest empty levels of the same cell with nothing added. They can be tail states, and they and the film's own traps can lie on the miscoordinated atoms that a fast quench leaves. U is the level at which a charge gains an electron less that at which it loses one. It is given only at sites where every carrier is on or beside the defect, and the spin on the W changes in both steps with no bond between anions made or broken, so its mean needn't be the difference of the mean levels. A carrier counts as spread if under about half of it lies in a sphere of 15 atoms' volume. So small a cell can't hold a shallow, hydrogen-like state. A state with no unpaired electron is spin-restricted. Each method has its own state of each charge, which is the lowest that it found, except that one with a spread carrier has to be 0.7 eV lower to count, and one with a carrier trapped elsewhere 0.5 eV. Charges that weren't tried can be lower, as the film itself can trap further carriers. A bond is any contact within 0.45 Å of the covalent radii's sum that no third atom bridges at over 80°. Formation energies have the Fermi level at the method's own valence edge, and exchange atoms with bcc W and ω-Zr. They leave out what the glass itself gained, where undoing the defect shows a gain. If the W held all the change, its formal valence would be the charge plus 4. An atom's spin or share is that in its Voronoi cell.", "charges_tried": ["+2", "+1", "0", "−1"], "site": "6 of 6", "place_angstrom": [9.2, 6.89, 10.25], "bonds_of_the_Zr_that_was_there_in_r2scan": "O at 2.09, O at 2.11, O at 2.12, O at 2.15, O at 2.23, O at 2.27, O at 2.44 Å", "the_host_cells_atoms_by_number_of_bonds_in_r2scan": {"O": {"2": 35, "3": 34, "4": 3}, "Si": {"4": 18}, "Zr": {"5": 2, "6": 10, "7": 6}}, "structure_before_relaxing_made_from_the_r2scan_host": {"lattice_angstrom": [[11.493, 0.127, -0.229], [0.129, 11.53, 0.532], [-0.223, 0.533, 11.874]], "positions_angstrom": {"O1": [0.69, 11.19, 5.48], "O2": [3.76, 3.92, 1.26], "O3": [10.2, 10.14, 3.83], "O4": [6.95, 8.45, 7.84], "O5": [6.27, 6.02, 8.61], "O6": [3.19, 11.39, 8.85], "O7": [3.93, 5.15, 7.48], "O8": [8.71, 8.94, 1.39], "O9": [8.44, 11.08, 5.5], "O10": [2.68, 10.1, 6.4], "O11": [10.08, 3.16, 7.82], "O12": [5.23, 7.72, 4.8], "O13": [10.98, 7.57, 9.25], "O14": [10.46, 5.07, 10.06], "O15": [11.54, 8.64, 5.4], "O16": [4.95, 1.86, 7.53], "O17": [3.82, 9.1, 10.24], "O18": [7.54, 11.36, 7.92], "O19": [10.24, 3.72, 0.63], "O20": [3.02, 7.05, 5.9], "O21": [3.48, 1.28, 5.2], "O22": [6.88, 4.84, 4.14], "O23": [6.75, 7.47, 2.42], "O24": [1.28, 9.05, 11.17], "O25": [6.57, 9.98, 9.75], "O26": [8.97, 4.36, 5.8], "O27": [11.13, 8.78, 13.45], "O28": [5.29, 3.03, 3.14], "O29": [2.55, 6.64, 0.9], "O30": [4.29, 5.33, 4.16], "O31": [8.18, 4.93, 10.75], "O32": [4.55, 6.66, 10.72], "O33": [1.39, 9.73, 3.57], "O34": [9.21, 3.63, 3.26], "O35": [4.28, 10.37, 4.34], "O36": [6.21, 10.03, 1.52], "O37": [0.1, 1.9, 9.8], "O38": [2.37, 0.59, 2.05], "O39": [9.17, 9.41, 8.63], "O40": [11.55, 9.71, 7.76], "O41": [2.96, 7.49, 3.36], "O42": [4.43, 7.83, 7.79], "O43": [8.82, 8.46, 5.57], "O44": [0.95, 11.07, 9.72], "O45": [5.23, 10.45, 7.42], "O46": [7.61, 9.39, 3.67], "O47": [5.19, 3.4, 5.66], "O48": [7.07, 6.38, 6.16], "O49": [8.57, 1.82, 6.14], "O50": [11.35, 6.31, 6.96], "O51": [7.18, 7.32, 10.57], "O52": [2.22, 6.84, 8.62], "O53": [2.78, 11.99, 0.08], "O54": [0.15, 0.36, 0.32], "O55": [9.56, 6.41, 0.81], "O56": [5.38, 3.83, 9.91], "O57": [4.55, 0.02, 10.54], "O58": [10.07, 11.45, 10.59], "O59": [1.4, 2.62, 0.62], "O60": [7.43, 3.57, 7.74], "O61": [6.29, 3.94, 0.83], "O62": [5.07, 1.53, 1.05], "O63": [3.18, 9.65, 1.08], "O64": [9.4, 2.46, 10.74], "O65": [1.08, 3.78, 8.33], "O66": [8.83, 6.71, 8.18], "O67": [0.55, 1.43, 7.18], "O68": [9.76, 8.74, 11.14], "O69": [8.99, 6.11, 3.79], "O70": [1.56, 5.66, 10.85], "O71": [0.67, 4.98, 2.42], "O72": [6.17, 1.0, 5.34], "Si73": [4.84, 1.78, 5.86], "Si74": [0.12, 2.5, 8.3], "Si75": [5.39, 4.18, 4.24], "Si76": [7.24, 8.97, 2.07], "Si77": [8.52, 4.61, 4.3], "Si78": [9.54, 4.05, 10.99], "Si79": [10.55, 1.3, 10.58], "Si80": [7.65, 9.83, 8.53], "Si81": [5.1, 3.08, 1.51], "Si82": [3.36, 6.64, 7.47], "Si83": [7.32, 6.81, 7.65], "Si84": [8.76, 3.23, 6.93], "Si85": [0.22, 9.81, 4.7], "Si86": [9.93, 8.02, 0.87], "Si87": [7.61, 0.58, 5.95], "Si88": [3.86, 6.85, 4.49], "Si89": [8.87, 9.81, 4.64], "Si90": [1.6, 1.04, 0.66], "Zr91": [2.65, 11.39, 4.5], "Zr92": [10.99, 9.79, 9.79], "Zr93": [1.9, 8.35, 1.93], "Zr94": [1.38, 11.11, 7.67], "Zr95": [5.49, 4.02, 8.0], "Zr96": [1.93, 4.5, 0.93], "Zr97": [0.52, 5.55, 8.96], "Zr98": [2.58, 10.75, 10.82], "Zr99": [4.62, 11.22, 1.19], "Zr100": [10.51, 8.03, 7.04], "Zr101": [10.24, 4.96, 2.11], "Zr102": [5.49, 8.12, 9.6], "Zr103": [6.39, 4.79, -0.94], "Zr104": [2.58, 7.43, 10.82], "Zr105": [4.42, 9.31, 6.1], "Zr106": [7.33, 7.28, 4.37], "Zr107": [5.13, 11.56, 9.09], "W108": [9.2, 6.89, 10.25]}}, "gap_in_hse06_ev": 5.68, "gap_in_r2scan_ev": 4.44, "levels": [{"charges": "+2/+1", "above_valence_edge_in_hse06_ev": 2.39, "below_conduction_edge_in_hse06_ev": 3.29, "above_valence_edge_in_r2scan_ev": 1.76}, {"charges": "+1/0", "above_valence_edge_in_hse06_ev": 3.36, "below_conduction_edge_in_hse06_ev": 2.31, "above_valence_edge_in_r2scan_ev": 2.68}, {"charges": "0/−1", "above_valence_edge_in_hse06_ev": 4.72, "below_conduction_edge_in_hse06_ev": 0.96, "above_valence_edge_in_r2scan_ev": 4.04}], "vertical_levels": [{"from_charge": "+2", "to_charge": "+1", "above_valence_edge_in_hse06_ev": 3.52, "below_conduction_edge_in_hse06_ev": 2.16}, {"from_charge": "+1", "to_charge": "+2", "above_valence_edge_in_hse06_ev": 1.23, "below_conduction_edge_in_hse06_ev": 4.45}, {"from_charge": "+1", "to_charge": "0", "above_valence_edge_in_hse06_ev": 4.64, "below_conduction_edge_in_hse06_ev": 1.03}, {"from_charge": "0", "to_charge": "+1", "above_valence_edge_in_hse06_ev": 2.09, "below_conduction_edge_in_hse06_ev": 3.59}, {"from_charge": "−1", "to_charge": "0", "above_valence_edge_in_hse06_ev": 2.92, "below_conduction_edge_in_hse06_ev": 2.76}], "u_by_charge_in_hse06_ev": {"+1": 0.98, "0": 1.36}, "states_in_hse06": [{"charge": "+2", "unpaired_electrons": 0, "lowest_of_the_charges_tried_at_fermi_levels": "below 2.39 eV", "formation_energy_in_r2scan_ev": 1.9, "correction_included_in_hse06_ev": 0.54, "bonds_of_the_added_W": "O at 1.85, O at 1.89, O at 1.93, O at 2.04, O at 2.08, O at 2.11, O at 2.17 Å", "unpaired_electrons_tried_in_either_method": [0], "starts": {"HSE06": 1, "r²SCAN": 7}, "largest_force_ev_per_angstrom": 0.012, "relaxed_positions_of_atoms_that_moved_over_0.15_angstrom": {"O13": [10.82, 7.46, 9.55], "O14": [10.43, 5.15, 10.23], "O19": [10.17, 3.62, 0.73], "O24": [1.29, 9.01, 11.03], "O32": [4.69, 6.74, 10.79], "O39": [9.25, 9.46, 8.49], "O48": [7.3, 6.42, 6.23], "O50": [11.29, 6.48, 7.1], "O51": [7.45, 7.35, 10.52], "O55": [9.68, 6.33, 0.62], "O66": [8.82, 6.58, 8.48], "O68": [9.58, 8.7, 11.06], "Zr100": [10.54, 8.2, 6.87]}}, {"charge": "+1", "unpaired_electrons": 1, "carriers": "on or beside the defect", "lowest_of_the_charges_tried_at_fermi_levels": "above 2.39 eV and below 3.36 eV", "formation_energy_in_r2scan_ev": 3.66, "correction_included_in_hse06_ev": 0.13, "bonds_of_the_added_W": "O at 1.91, O at 1.93, O at 2.05, O at 2.10, O at 2.13, O at 2.17, O at 2.17 Å", "atoms_with_most_spin": [{"atom": "W108", "spin": 0.77}], "unpaired_electrons_tried_in_either_method": [1], "starts": {"HSE06": 1, "r²SCAN": 9}, "largest_force_ev_per_angstrom": 0.016, "relaxed_positions_of_atoms_that_moved_over_0.15_angstrom": {"O13": [10.87, 7.48, 9.6], "O27": [11.13, 8.85, 13.26], "O39": [9.26, 9.52, 8.47], "O40": [11.67, 9.59, 7.83], "O48": [7.24, 6.43, 6.22], "O50": [11.34, 6.47, 7.11], "O51": [7.37, 7.29, 10.56], "O55": [9.67, 6.42, 0.62], "O66": [8.86, 6.68, 8.37], "O68": [9.52, 8.82, 11.03]}}, {"charge": "0", "unpaired_electrons": 2, "carriers": "on or beside the defect", "lowest_of_the_charges_tried_at_fermi_levels": "above 3.36 eV and below 4.72 eV", "formation_energy_in_r2scan_ev": 6.34, "bonds_of_the_added_W": "O at 2.07, O at 2.08, O at 2.09, O at 2.09, O at 2.17, O at 2.17, O at 2.26 Å", "atoms_with_most_spin": [{"atom": "W108", "spin": 1.54}], "unpaired_electrons_tried_in_either_method": [0, 2], "starts": {"HSE06": 1, "r²SCAN": 12}, "largest_force_ev_per_angstrom": 0.028, "relaxed_positions_of_atoms_that_moved_over_0.15_angstrom": {"O27": [11.12, 8.84, 13.25], "O39": [9.25, 9.56, 8.47], "O68": [9.55, 8.77, 11.01]}}, {"charge": "−1", "unpaired_electrons": 3, "carriers": "on or beside the defect", "lowest_of_the_charges_tried_at_fermi_levels": "above 4.72 eV", "formation_energy_in_r2scan_ev": 10.38, "correction_included_in_hse06_ev": 0.14, "bonds_of_the_added_W": "O at 2.08, O at 2.09, O at 2.13, O at 2.15, O at 2.23, O at 2.24 Å", "atoms_with_most_spin": [{"atom": "W108", "spin": 2.27}, {"atom": "O51", "spin": 0.12, "from_the_added_atom_angstrom": 2.1, "bonds": "Zr at 2.08, W at 2.08, Zr at 2.19 Å"}, {"atom": "O66", "spin": 0.11, "from_the_added_atom_angstrom": 2.1, "bonds": "Si at 1.59, W at 2.09, Zr at 2.71 Å"}], "other_minima": [{"uncorrected_energy_over_this_in_hse06_ev": 0.45, "unpaired_electrons": 1}], "unpaired_electrons_tried_in_either_method": [1, 3], "starts": {"HSE06": 2, "r²SCAN": 16}, "largest_force_ev_per_angstrom": 0.02, "relaxed_positions_of_atoms_that_moved_over_0.15_angstrom": {"O2": [3.69, 3.87, 1.39], "O4": [6.95, 8.4, 7.99], "O7": [4.03, 5.13, 7.25], "O9": [8.48, 11.19, 5.39], "O13": [11.8, 7.81, 9.51], "O14": [10.38, 5.1, 10.19], "O17": [3.64, 9.1, 10.22], "O19": [9.91, 3.67, 0.68], "O22": [6.9, 4.91, 4.28], "O24": [1.26, 9.32, 11.51], "O29": [2.4, 6.67, 0.78], "O31": [7.98, 4.78, 10.62], "O32": [4.35, 6.64, 10.59], "O38": [2.23, 0.72, 2.18], "O48": [7.3, 6.49, 6.26], "O50": [11.18, 6.47, 7.11], "O51": [6.89, 7.32, 10.78], "O52": [2.23, 6.63, 8.49], "O55": [9.43, 6.42, 0.9], "O56": [5.2, 3.83, 9.85], "O63": [3.32, 9.71, 1.16], "O66": [8.85, 6.7, 8.49], "O71": [0.57, 4.93, 2.31], "Si83": [7.41, 6.79, 7.81], "Zr97": [0.4, 5.59, 9.05], "Zr100": [10.49, 8.21, 6.95], "Zr103": [6.19, 4.8, -0.98], "Zr104": [2.22, 7.52, 10.66], "W108": [8.88, 6.72, 10.58]}}]}